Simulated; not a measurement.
{"formula": "K3Zn2NiF9", "space_group": "P-3m1", "property": "relaxed structure and formation energy", "method": {"name": "r²SCAN+U (U = 2.4 eV on Ni)", "program": "dft", "known_error": "On oxides and halides with a U in our tests, it missed measured formation enthalpies by 0.03 eV per atom and volumes by 1% on average. Its competing phases and elements may have used any of our builds. Put on one zero, their energies agreed within 0.13 meV per atom in nine of ten, but about one magnetic run in fifty ended in another state."}, "notes": ["A learned potential took the relaxation's first steps, and DFT finished it. No distortion of lower symmetry was looked for, except any that an order of spins or orbitals brings, so the crystal may be unstable against one.", "The hull is built from a list of measured and predicted phases of these elements, in the same method. Most of those were relaxed by a learned potential and then loosely by DFT, which in a few left the potential's cell as it was.", "The energies of the metals with a U, and of O₂, F₂ and Cl₂, each have a shift that is fitted to measured formation enthalpies.", "In our tests on fluorides of Cr and Co, the method favoured the metal's higher valence by about 0.2 eV per metal atom, which bears on the energy above the hull.", "A label such as K1 counts that element's sites, in the structure's order.", "The formation energy is relative to bcc K, hcp Zn, Ni's fitted energy and F₂'s fitted energy.", "Our list of phases has no other structure of this formula, so none was compared.", "Its gap is called direct or indirect in the zone of the magnetic cell, which is twice as large as the crystal's primitive cell and folds its bands.", "In our tests on five chlorides and bromides, the gap in r²SCAN with a U was up to 1.5 eV too narrow. We have tested no fluoride, whose gap may be several eV too narrow.", "r²SCAN+U can choose the wrong magnetic order, or give one to a crystal that really has none."], "values": {"formation_energy_eV_per_atom": -2.789, "energy_above_hull_meV_per_atom": 2, "band_gap_eV": 4.8, "gap_is_direct": false, "least_direct_gap_eV": 4.86, "density_g_per_cm3": 4.03, "volume_Å3_per_atom": 13.13, "magnetic_order": "antiferromagnetic", "kind_of_order_is_decided_in_this_method": true, "net_moment_μB_per_formula_unit": 0.0, "dimensions_of_bonding": 3, "is_polar": false, "nearest_neighbours_Å": {"Ni–F": 2.01, "Zn–F": 2.02, "K–F": 2.85}, "neighbours": {"K1": "12 F at 2.85 Å [KF₁₂ cuboctahedron]", "K2": "12 F (9 at 2.85 and 3 at 2.86 Å) [KF₁₂ cuboctahedron]", "Zn": "6 F at 2.02 Å [ZnF₆ octahedron]", "Ni": "6 F at 2.01 Å [NiF₆ octahedron]", "F1": "2 Zn at 2.02 Å (180° apart) and 4 K (2 at 2.85 and 2 at 2.86 Å)", "F2": "1 Ni at 2.01 Å, 1 Zn at 2.02 Å (Ni–F–Zn 180°) and 4 K at 2.85 Å"}, "shortest_distances_of_other_pairs_Å": {"K–Zn": 3.48, "K–Ni": 3.49}, "lowest_mixture_of_other_formulas": [{"formula": "KZnF3", "space_group": "Pm-3m", "share_of_atoms": 0.667, "formation_energy_eV_per_atom": -2.848, "structure_is_from": "the Materials Project"}, {"formula": "KNiF3", "space_group": "Pm-3m", "share_of_atoms": 0.333, "formation_energy_eV_per_atom": -2.675, "structure_is_from": "the Materials Project"}], "energy_above_that_mixture_meV_per_atom": 2}, "structure": {"cell": {"a": 5.705, "c": 6.988}, "sites": [["K", "1a", 0, 0, 0], ["K", "2d", "1/3", "2/3", 0.3343], ["Zn", "2d", "1/3", "2/3", 0.8325], ["Ni", "1b", 0, 0, 0.5], ["F", "3e", 0.5, 0, 0], ["F", "6i", 0.166, 0.834, 0.6656]], "relaxed_in": "r²SCAN+U (U = 2.4 eV on Ni)", "before_relaxation": {"source": "a calculated one from the Alexandria database", "space_group": "P-3m1", "cell": {"a": 5.807, "c": 7.113}, "sites": [["K", "1a", 0, 0, 0], ["K", "2d", "1/3", "2/3", 0.3338], ["Zn", "2d", "1/3", "2/3", 0.8316], ["Ni", "1b", 0, 0, 0.5], ["F", "3e", 0.5, 0, 0], ["F", "6i", 0.1654, 0.8346, 0.6649]]}}, "notes_on_the_results": {"notes": ["Through its 6 F, Zn shares corners with 3 Zn (Zn–F–Zn 180°) and 3 Ni. Through its 6 F, Ni shares corners with 6 Zn. That count leaves out K.", "Occupations of the d shells' natural orbitals, out of 1 for each spin, with U = 2.4 eV on Ni: Ni, majority 1.00 × 5 and minority 1.00 × 3, 0.10 × 2."]}, "run_times": {"relaxation_and_ground_state": ["The learned potential PET-OMat, first guess at the structure, which DFT may not use (15 atoms): 13 s on 4 vCPUs (AMD EPYC).", "r²SCAN+U single point, 6 runs: from 10 s (15 atoms, 36 k-points, light settings) to 29 s (30 atoms, 24 k-points, spin-polarised, light settings) on 4 vCPUs (Intel Xeon), summing to 1.8 min.", "r²SCAN+U single point, 4 runs (spin-polarised): from 7 s (30 atoms, 24 k-points, light settings) to 31 s (30 atoms, 144 k-points) on 16 vCPUs, summing to 54 s.", "r²SCAN+U relaxation (15 atoms, 4×4×4 k-mesh, spin-polarised, 5 steps): 7 s on 16 vCPUs (AMD EPYC).", "r²SCAN+U single point with band energies, 3 runs (30 atoms, 144 k-points, spin-polarised): from 37 s (bands at 25 k-points) to 52 s (bands at 43 k-points) on 16 vCPUs (AMD EPYC), summing to 2.2 min.", "Together these used 60 vCPU-minutes."]}}